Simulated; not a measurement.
{"title": "Diffusion of Al through NiSi₂, by Si vacancies", "series": ["Al in silicides, on a non-metal's site", "Guests in NiSi₂, on the Si site"], "method": "Plane-wave PAW DFT in our DFT code, in a neutral periodic cell of the ideal crystal, of fixed size, at 0 K, with no zero-point energy or spin–orbit coupling. The learned potential PET-MAD-S 1.6 proposed starting structures, and gives none of the values. r²SCAN relaxed them with quicker settings: a 2×2×2 k-mesh, a smearing of 0.2 eV, coarser grids, larger cores for a host's late metals, and plane waves that fade out around 390 eV. r²SCAN's energies are single points at those structures, on a 5×5×5 mesh (interpolated from a coarser one) with that cutoff at 510 eV and a search for lower electronic and magnetic states, and are extrapolated from a smearing of 0.1 eV to none. PBEsol, RPBE and optB86b-vdW gave single points on the coarse mesh, with spin only where r²SCAN has moments and with those structures stretched to each one's own lattice, and take r²SCAN's correction for the mesh.", "search": "The potential found 12 forms and tried 66 paths between them. r²SCAN then made 13 relaxations, screened the saddles that could matter by single points, and made 3 climbing-image elastic bands, from bent starts. No saddle's vibrations were calculated. The search allows one vacancy, within 4.9 Å of the guest, and at most one host atom on a wrong site, so it leaves out clusters of vacancies. This is diffusion through the perfect lattice, while in a real film grain boundaries are often much faster.", "definitions": "The migration barrier is the highest saddle of the lowest path found on which the guest can travel without end, over the defect's lowest form. The pair has to travel as a whole, so the vacancy must also get round the guest, or leave it and come back. A binding energy is positive where the two attract. The activation energies are the highest saddle over the lone guest on its site, with and without the cost of making the vacancy, and hold at low temperature while few guests are paired. But where a vacancy costs less than the binding energy, most guests on these sites are paired in equilibrium, so the one with equilibrium vacancies counts from the pair, and equals the migration barrier. Clusters aren't allowed for. A guest that prefers another sort of site has to pay that difference too. A removed host atom goes to a reservoir at either of two limits. Each is where the host meets that pure element (face-centred cubic Ni; diamond-cubic Si) or, if that comes first, where the other element's vacancies cost nothing. Each method has its own limits, which are named as in r²SCAN. These are outer bounds, which ignore antisites, the host's other compounds and any that the guest would form. A relaxation volume is by how much the defect would swell a free crystal, and directions are on the conventional cell's three axes.", "known_errors": "Against measurements, the main method's activation energies with equilibrium vacancies, taken at a pure element's chemical potential or midway between the two and not at these records' narrower limits, were 51% off on average (2.25 eV, and at worst 101% too high, for Mo in MoSi₂) for 10 cases in TiC, ZrC, NbC, NiAl, MoSi₂, TiSi₂, CoSi₂ and TiN, and 9 were too high. That misses our mark for the values. The other functionals erred alike. The cell's size and the search's limits explain a part. The rest, which wasn't tested, is probably that real samples are off stoichiometry, and diffuse by clusters of defects or along boundaries. So diffusion in a real film may be many decades faster. The barrier wasn't checked apart from the other terms. In tests, a final mesh 1.6 times as dense moved 9 barriers by 0.01 eV on average (0.4% of their size, and 0.03 eV at most), and 21 vacancies' formation energies by 0.03 eV on average (1.4% of their size, and 0.13 eV at most). Cells of twice the size moved 14 barriers by 0.09 eV on average (3.0% of their size, and 0.39 eV at most), and 12 vacancies' formation energies by 0.07 eV on average (2.3% of their size, and 0.29 eV at most). VASP in our DFT code's place moved 7 barriers by 0.01 eV on average (0.3% of their size, and 0.02 eV at most), and 4 vacancies' formation energies by 0.01 eV on average (0.3% of their size, and 0.02 eV at most). The search can miss a lower path or form. Of 53 routes that a test searched again, twice as hard and with other potentials, 4 ended with a saddle or a resting form over 0.1 eV lower, and 2 with one that much higher, by up to 23% of the barrier. Binding energies are less sure in proportion. The denser mesh moved 7 of them by 0.03 eV on average (9% of their size, and 0.06 eV at most), and the larger cells moved 10 by 0.04 eV (10%, and 0.14 eV at most).", "doubts": ["Some of these results are doubtful; see the notes after them."], "host": {"name": "NiSi₂", "structure": "fluorite", "space_group": "Fm-3m (225)", "r²SCAN lattice constants, Å": [5.386, 5.386, 5.386], "r²SCAN bulk modulus, GPa": 161, "supercell": "192 sites, at least 15.23 Å from their images", "formation energy, eV per atom": {"r²SCAN": -0.35, "PBEsol": -0.45, "RPBE": -0.31, "optB86b-vdW": -0.33}, "r²SCAN mean Bader charges, e": {"Ni": -0.97, "Si": 0.49}, "r²SCAN chemical potentials, in eV from the pure elements'": {"Ni-rich (where Si vacancies cost nothing)": {"Ni": -0.71, "Si": -0.17}, "Si-rich": {"Ni": -1.05, "Si": 0.0}}}, "values": {"migration barrier, eV": {"r²SCAN": 1.42, "PBEsol": 1.28, "RPBE": 1.24, "optB86b-vdW": 1.21}, "vacancy's formation energy, eV": {"against pure Si": {"r²SCAN": 0.17, "PBEsol": 0.71, "RPBE": 0.59, "optB86b-vdW": 0.56}, "Ni-rich (where Si vacancies cost nothing)": {"r²SCAN": 0.0, "PBEsol": 0.03, "RPBE": 0.12, "optB86b-vdW": 0.07}, "Si-rich": {"r²SCAN": 0.17, "PBEsol": 0.71, "RPBE": 0.59, "optB86b-vdW": 0.56}}, "activation energy with equilibrium vacancies, eV": {"Ni-rich (where Si vacancies cost nothing)": {"r²SCAN": 1.48, "PBEsol": 1.38, "RPBE": 1.43, "optB86b-vdW": 1.36}, "Si-rich": {"r²SCAN": 1.65, "PBEsol": 2.06, "RPBE": 1.9, "optB86b-vdW": 1.85}}, "binding energy of the lowest pair, eV": {"r²SCAN": -0.07, "PBEsol": -0.07, "RPBE": -0.08, "optB86b-vdW": -0.08}, "activation energy at a fixed concentration of vacancies, eV": {"r²SCAN": 1.48, "PBEsol": 1.35, "RPBE": 1.32, "optB86b-vdW": 1.29}, "r²SCAN binding energy of a pair 4.66 Å apart, eV": -0.07, "the path's highest hop that moves the guest": {"in which": "the guest moves 2.4 Å", "its top over the lowest pair, eV": {"r²SCAN": 1.2, "PBEsol": 1.04, "RPBE": 1.04, "optB86b-vdW": 1.03}}, "directions": "That barrier is for travel in all three dimensions.", "agreement": "r²SCAN, PBEsol, RPBE and optB86b-vdW put the migration barrier from 1.21 to 1.42 eV, a spread of 15% of r²SCAN's value."}, "rates": {"about": "Each is log₁₀ of a rate in s⁻¹, as ν exp(−E/kT) with that functional's energy. ν is 6.2 THz, the frequency in a sine-shaped well of the limiting hop's r²SCAN height, length and mass. That leaves out the entropy and the number of equivalent hops, which can add two or more decades, and an error of 0.1 eV is 0.75 decades at 400 °C.", "one pair's passages over the highest saddle": {"100 °C": {"r²SCAN": -6.3, "PBEsol": -4.4, "RPBE": -3.9, "optB86b-vdW": -3.5}, "400 °C": {"r²SCAN": 2.2, "PBEsol": 3.2, "RPBE": 3.5, "optB86b-vdW": 3.7}, "800 °C": {"r²SCAN": 6.1, "PBEsol": 6.8, "RPBE": 7.0, "optB86b-vdW": 7.1}}}, "the lowest form, in r²SCAN": {"form": "The guest is on a site of Si, 0.01 Å from its centre. Empty site: Si (4.7 Å from the guest).", "guest's nearest atoms' distances, Å": {"Ni": [2.39, 2.39, 2.39, 2.4], "Si": [2.68, 2.68, 2.68, 2.68, 2.68, 2.68]}, "guest's Bader charge, e": 2.2, "guest's Bader volume, Å³": 4.9, "guest's moment, μB": 0.0, "relaxation volume, Å³": -8.7, "atoms around the guest (x y z from it, Å)": "Ni -1.38 1.38 1.37; Ni 1.38 1.37 -1.38; Ni 1.38 -1.38 1.38; Ni -1.39 -1.39 -1.39; Si 0.01 0.01 2.68; Si 2.68 0.01 0.01; Si 0.01 2.68 0.01; Si -2.68 0.00 0.00; Si 0.00 -2.68 0.00; Si 0.00 0.00 -2.68"}, "the highest saddle, in r²SCAN": {"on a hop in which": "an atom of Si moves 2.47 Å", "that atom's nearest atoms' distances, Å": {"Ni": [2.12, 2.13]}, "guest's nearest atoms' distances, Å": {"Ni": [2.38, 2.39, 2.42, 2.43], "Si": [2.65, 2.68, 2.7, 2.7, 2.72, 2.78]}, "guest's Bader charge, e": 2.14, "guest's Bader volume, Å³": 5.3, "guest's moment, μB": 0.0, "relaxation volume, Å³": -5.8, "atoms around the guest (x y z from it, Å)": "Ni 1.46 1.30 -1.37; Ni -1.53 1.22 1.39; Ni -1.36 -1.43 -1.39; Ni 1.39 -1.44 1.38; Si 0.03 -0.02 -2.65; Si -0.01 -0.04 2.68; Si 2.70 -0.05 0.02; Si -2.70 -0.07 -0.04; Si 0.02 -2.72 -0.01; Si 0.23 2.41 1.37"}, "path": {"about": "Energies here are r²SCAN's with the quicker settings, over form A, which is the lowest with the final ones. These hops can be repeated without end, and each round advances the guest by 1.9 Å along [0 1 -1] on average.", "forms": {"A": {"energy, eV": 0.0, "form": "The guest is on a site of Si, 0.01 Å from its centre. Empty site: Si (4.7 Å from the guest)."}, "B": {"energy, eV": 0.05, "form": "The guest is on a site of Si, 0.02 Å from its centre. Empty site: Si (3.8 Å from the guest)."}, "C": {"energy, eV": 0.24, "form": "The guest is on a site of Si, 0.15 Å from its centre. Empty site: Si (2.5 Å from the guest)."}}, "hops": [{"from": "B", "to": "C", "in which": "an atom of Si moves 2.47 Å", "top, eV": 1.41}, {"from": "C", "to": "C", "in which": "the guest moves 2.4 Å", "top, eV": 1.21}, {"from": "C", "to": "B", "in which": "an atom of Si moves 2.47 Å", "top, eV": 1.41}]}, "notes_on_the_results": {"doubts": ["A host atom's hop limits the path, and atoms can take wrong sites well under its top. Cycles with two host atoms on wrong sites weren't tried, so the barrier is an upper bound."]}, "run_times": ["r²SCAN relaxation of the perfect supercell, in our DFT code (192 atoms): 103 s on 16 vCPUs (AMD EPYC).", "r²SCAN single points at the full cutoff, on the fine mesh with a search for lower electronic states, and on the coarse mesh, in our DFT code, 7 runs (191 to 192 atoms): 65 to 71 s each on one H100.", "single points in PBEsol, RPBE, optB86b-vdW, in our DFT code, 4 runs (191 to 192 atoms): 13 to 37 s each on one H100.", "relaxations of a reference crystal or molecule in each functional, in our DFT code, 8 runs (1 to 8 atoms): 6 to 23 s each on 8 vCPUs (AMD EPYC, Intel Xeon).", "a search for forms and paths with the learned potential PET-MAD-S 1.6, which only proposes structures (191 atoms): 1,953 s on 16 vCPUs (AMD EPYC).", "a stretch of the search for the lowest path, which is many r²SCAN relaxations and elastic bands, in our DFT code (191 atoms): 93 s on one H100.", "a search for single sites' forms with the learned potential PET-MAD-S 1.6, which only proposes structures, 2 runs (191 to 192 atoms): 167 to 417 s each on 8 vCPUs (AMD EPYC).", "r²SCAN relaxations of one site, in our DFT code, 2 runs (191 to 192 atoms): 162 to 251 s each on 8 vCPUs (AMD EPYC, AMD EPYC 9755)."]}